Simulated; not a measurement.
{"formula": "NbSi", "space_group": "Pnma", "property": "electric field gradients and quadrupole couplings", "method": {"name": "r²SCAN", "program": "dft", "known_error": "In our tests on 74 crystals, 83 quadrupole couplings of various elements lay typically 10% from the measured ones, and within 25% four times in five, though small ones can be far off."}, "notes": ["The gradients are for atoms at rest. Vzz is the tensor's principal value of largest size. A coupling is the size of eQVzz/h, for the isotope's tabulated quadrupole moment Q (Stone, IAEA, INDC(NDS)-0833, 2021)."], "caution": "Some of these results are doubtful; see the notes after them.", "values": {"sites": {"Nb": {"Vzz_1e21_V_per_m2": -3.7, "asymmetry": 0.83, "Vzz_axis": "along c", "isotope": "93Nb", "quadrupole_coupling_size_MHz": 28.6, "highest_NQR_line_MHz": 4.5}, "Si": {"Vzz_1e21_V_per_m2": -0.72, "asymmetry": 0.41}}}, "structure": {"cell": {"a": 6.513, "b": 3.757, "c": 5.023}, "sites": [["Nb", "4c", 0.1782, 0.25, 0.1281], ["Si", "4c", 0.0435, 0.25, 0.6393]], "relaxed_in": "r²SCAN", "starting_structure": "a calculated one from the Open Quantum Materials Database"}, "ground_state": {"method": "r²SCAN", "program": "dft", "energy_above_hull_meV_per_atom": 60, "magnetic_order": "none"}, "notes_on_the_results": {"notes": ["By Löwdin's projections, Nb's d orbitals hold 4.53 electrons, and dxy + dx²−y² − (dxz + dyz)/2 − dz² is −0.10, with z along the axis of Vzz. These counts move charge from anions to cations, so they compare only between sites with like neighbours, and to about 0.03 electron. A positive imbalance makes Vzz more positive, but uneven p orbitals, which aren't counted, often outweigh it.", "At Si, a coarser mesh of k-points may change the gradient by up to a quarter, or by 0.04 × 10²¹ V/m² where it is small.", "Where the asymmetry is near 1, Vzz's sign and axis say little.", "The remaining notes are on the crystal's structure and ground state.", "Another structure of this formula, one from Alexandria in space group Cmcm, lies 19 meV per atom below the crystal."]}, "run_times": {"this_property": ["r²SCAN single point with electric field gradients, 2 runs (8 atoms): 7 s (1,512 k-points) and 11 s (3,168 k-points) on 16 vCPUs (AMD EPYC).", "r²SCAN single point (8 atoms, 756 k-points): 16 s on 4 vCPUs (AMD EPYC).", "Together these used 5.9 vCPU-minutes."]}}